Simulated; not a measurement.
{"material": "amorphous Al₀.₆In₀.₄O₁.₂₉N₀.₁₄ on 4H-SiC", "family": "amorphous insulators on GaN and silicon carbide", "design": {"channel": "4H-SiC", "host": "Al", "guest": "In", "share": 0.4, "nitrogen": 0.1}, "what": "one periodic stack of amorphous Al₀.₆In₀.₄O₁.₂₉N₀.₁₄ and 4H-SiC(0001), with two interfaces", "formula": "Al29In19C120H24N8O72Si120", "method": "Quenched from the melt with the learned potential PET-MAD, and partly relaxed in r²SCAN with the channel's inner planes held. The barriers use this stack's line-up, HSE06 edges for the channel, and dielectric-dependent PBE0 edges for the vibrating glass. The channel is two mirrored halves, whose backs are capped with hydrogen and face each other across a gap.", "check_against_measurements": {"summary": "Barriers for holes were compared with 18 photoemission values from three groups, mostly of simple oxides on GaN. A change of insulator within one group's values was 0.63 eV off, against 1.03 eV for predicting no change, but among the metal oxides alone it was hardly better than predicting no change. Barriers for electrons failed the same check (1.6 eV off, no better than no change), and oxynitrides, the interface's own dipole and the other properties are unchecked.", "properties": {"barrier for holes": {"bar": "missed, with an error in a change of 0.63 eV, where 0.5 was allowed and predicting no change gives 1.03", "least_change_taken_as_resolved": "0.65 eV"}}, "failed": {"barrier for electrons": "an error in a change of 1.63 eV, against a bar of 0.50 and 1.60 for predicting no change"}}, "known_limit": "Against 12 measured cases on GaN and SiC, ten of this method's conduction edges were within about 0.8 eV, as often high as low. MgO's was about 3 eV too low, and that of an oxide of Al and Ti 1.5 eV too high. So a change in the barrier for electrons between insulators was no better than predicting none.", "caveats": ["By our own rule, a cell is partly crystallised if its cations' strongest Bragg peak is over half a perfect crystal's. Glassy ones have 0.15 to 0.4 of it, and some lie between.", "The hybrid's gaps of these glasses can miss those of real films by about 2 eV either way. Silica's is 9.9 eV against a measured 8.9 (Afanas'ev and Stesmans, 2000), and MgO's barriers on GaN are 2.3 eV for holes and 0.1 for electrons, against a measured 1.2 and 2.8 (Supardan and colleagues, 2019)."], "against_photoemission": "This very pair wasn't compared. In the check's Al₂O₃ on 4H-SiC, the insulator's conduction edge over the channel's valence edge is 0.82 eV below one group's measured value, and the barrier for holes is 0.71 eV above one group's measured value. Nitrogen moves the valence edge, and this design may miss by another amount.", "quench_ps": 13.8, "partly_crystallised": false, "strongest_bragg_peak_of_the_cations": 0.219, "barriers_ev": {"electrons": -1.124, "holes": 1.888}, "r2scan_gap_at_one_k_point_ev": 1.531, "largest_force_left_ev_angstrom": 0.068, "structure_from_learned_potential": {"lattice_angstrom": [[9.228, 5.328, 0.0], [-9.228, 5.328, 0.0], [0.0, 0.0, 45.683]], "sites_fractional": [["Si", 0.0031, 0.5009, 0.6003], ["Si", 0.1664, 0.8356, 0.5997], ["Si", 0.9976, 0.0003, 0.5983], ["Si", 0.1651, 0.3396, 0.6016], ["Si", 0.3343, 0.6678, 0.5994], ["Si", 0.3308, 0.1652, 0.6004], ["Si", 0.5016, 0.4994, 0.6007], ["Si", 0.6698, 0.8341, 0.6005], ["Si", 0.5034, 0.005, 0.6007], ["Si", 0.6745, 0.3381, 0.6011], ["Si", 0.8364, 0.6703, 0.5997], ["Si", 0.8355, 0.1644, 0.6009], ["C", 0.1678, 0.6681, 0.5864], ["C", 0.3344, 0.001, 0.5862], ["C", 0.1667, 0.1706, 0.5871], ["C", 0.336, 0.5017, 0.5865], ["C", 0.5022, 0.8355, 0.5873], ["C", 0.5019, 0.3326, 0.5875], ["C", 0.667, 0.6666, 0.5866], ["C", 0.832, 0.9982, 0.5851], ["C", 0.6693, 0.1696, 0.5868], ["C", 0.8378, 0.5032, 0.5863], ["C", 0.0017, 0.8354, 0.5854], ["C", 0.9995, 0.3349, 0.5861], ["Si", 0.1665, 0.6666, 0.5448], ["Si", 0.3337, 0.0004, 0.545], ["Si", 0.1667, 0.1679, 0.5453], ["Si", 0.3337, 0.5001, 0.5451], ["Si", 0.5007, 0.8339, 0.5453], ["Si", 0.5004, 0.333, 0.5454], ["Si", 0.6665, 0.6667, 0.5451], ["Si", 0.8326, 0.9995, 0.5445], ["Si", 0.6671, 0.1674, 0.5454], ["Si", 0.8341, 0.5, 0.545], ["Si", 0.0002, 0.8334, 0.5445], ["Si", 0.9997, 0.3336, 0.5451], ["C", 0.1667, 0.5, 0.5311], ["C", 0.3333, 0.8333, 0.5311], ["C", 0.1667, 1.0, 0.5311], ["C", 0.3333, 0.3333, 0.5311], ["C", 0.5, 0.6667, 0.5311], ["C", 0.5, 0.1667, 0.5311], ["C", 0.6667, 0.5, 0.5311], ["C", 0.8333, 0.8333, 0.5311], ["C", 0.6667, 1.0, 0.5311], ["C", 0.8333, 0.3333, 0.5311], ["C", 0.0, 0.6667, 0.5311], ["C", 0.0, 0.1667, 0.5311], ["Si", 0.1667, 0.5, 0.4896], ["Si", 0.3333, 0.8333, 0.4896], ["Si", 0.1667, 1.0, 0.4896], ["Si", 0.3333, 0.3333, 0.4896], ["Si", 0.5, 0.6667, 0.4896], ["Si", 0.5, 0.1667, 0.4896], ["Si", 0.6667, 0.5, 0.4896], ["Si", 0.8333, 0.8333, 0.4896], ["Si", 0.6667, 1.0, 0.4896], ["Si", 0.8333, 0.3333, 0.4896], ["Si", 0.0, 0.6667, 0.4896], ["Si", 0.0, 0.1667, 0.4896], ["C", 0.1667, 0.6667, 0.4758], ["C", 0.3333, 0.0, 0.4758], ["C", 0.1667, 0.1667, 0.4758], ["C", 0.3333, 0.5, 0.4758], ["C", 0.5, 0.8333, 0.4758], ["C", 0.5, 0.3333, 0.4758], ["C", 0.6667, 0.6667, 0.4758], ["C", 0.8333, 0.0, 0.4758], ["C", 0.6667, 0.1667, 0.4758], ["C", 0.8333, 0.5, 0.4758], ["C", 0.0, 0.8333, 0.4758], ["C", 0.0, 0.3333, 0.4758], ["Si", 0.1667, 0.6667, 0.4345], ["Si", 0.3333, 0.0, 0.4345], ["Si", 0.1667, 0.1667, 0.4345], ["Si", 0.3333, 0.5, 0.4345], ["Si", 0.5, 0.8333, 0.4345], ["Si", 0.5, 0.3333, 0.4345], ["Si", 0.6667, 0.6667, 0.4345], ["Si", 0.8333, 0.0, 0.4345], ["Si", 0.6667, 0.1667, 0.4345], ["Si", 0.8333, 0.5, 0.4345], ["Si", 0.0, 0.8333, 0.4345], ["Si", 0.0, 0.3333, 0.4345], ["C", 1.0, 0.5, 0.4209], ["C", 0.1667, 0.8333, 0.4209], ["C", 0.0, 0.0, 0.4209], ["C", 0.1667, 0.3333, 0.4209], ["C", 0.3333, 0.6667, 0.4209], ["C", 0.3333, 0.1667, 0.4209], ["C", 0.5, 0.5, 0.4209], ["C", 0.6667, 0.8333, 0.4209], ["C", 0.5, 1.0, 0.4209], ["C", 0.6667, 0.3333, 0.4209], ["C", 0.8333, 0.6667, 0.4209], ["C", 0.8333, 0.1667, 0.4209], ["Si", 1.0, 0.5, 0.3794], ["Si", 0.1667, 0.8333, 0.3794], ["Si", 0.0, 0.0, 0.3794], ["Si", 0.1667, 0.3333, 0.3794], ["Si", 0.3333, 0.6667, 0.3794], ["Si", 0.3333, 0.1667, 0.3794], ["Si", 0.5, 0.5, 0.3794], ["Si", 0.6667, 0.8333, 0.3794], ["Si", 0.5, 1.0, 0.3794], ["Si", 0.6667, 0.3333, 0.3794], ["Si", 0.8333, 0.6667, 0.3794], ["Si", 0.8333, 0.1667, 0.3794], ["C", 0.1667, 0.6667, 0.3656], ["C", 0.3333, 0.0, 0.3656], ["C", 0.1667, 0.1667, 0.3656], ["C", 0.3333, 0.5, 0.3656], ["C", 0.5, 0.8333, 0.3656], ["C", 0.5, 0.3333, 0.3656], ["C", 0.6667, 0.6667, 0.3656], ["C", 0.8333, 0.0, 0.3656], ["C", 0.6667, 0.1667, 0.3656], ["C", 0.8333, 0.5, 0.3656], ["C", 0.0, 0.8333, 0.3656], ["C", 0.0, 0.3333, 0.3656], ["H", 0.1667, 0.6667, 0.3422], ["H", 0.3333, 0.0, 0.3422], ["H", 0.1667, 0.1667, 0.3422], ["H", 0.3333, 0.5, 0.3422], ["H", 0.5, 0.8333, 0.3422], ["H", 0.5, 0.3333, 0.3422], ["H", 0.6667, 0.6667, 0.3422], ["H", 0.8333, 0.0, 0.3422], ["H", 0.6667, 0.1667, 0.3422], ["H", 0.8333, 0.5, 0.3422], ["H", 0.0, 0.8333, 0.3422], ["H", 0.0, 0.3333, 0.3422], ["Si", 0.0019, 0.5043, 0.9975], ["Si", 0.1595, 0.8306, 0.0003], ["Si", 0.0036, 0.0002, 0.9984], ["Si", 0.1679, 0.3412, 0.0], ["Si", 0.3337, 0.67, 0.0015], ["Si", 0.3305, 0.1684, 0.002], ["Si", 0.4962, 0.5013, 0.9995], ["Si", 0.6675, 0.844, 0.9984], ["Si", 0.4979, 0.0008, 0.9999], ["Si", 0.6625, 0.3295, 0.9991], ["Si", 0.8307, 0.6705, 0.0006], ["Si", 0.8353, 0.1748, 0.9999], ["C", 0.164, 0.6673, 0.0139], ["C", 0.3296, 0.9993, 0.0135], ["C", 0.1655, 0.1714, 0.0135], ["C", 0.3338, 0.5028, 0.0147], ["C", 0.4997, 0.8375, 0.0141], ["C", 0.5003, 0.3357, 0.0135], ["C", 0.6636, 0.6707, 0.0127], ["C", 0.8376, 0.0069, 0.0125], ["C", 0.6646, 0.1669, 0.014], ["C", 0.8313, 0.4995, 0.0118], ["C", 0.997, 0.8335, 0.0148], ["C", 0.0013, 0.3398, 0.0133], ["Si", 0.1655, 0.6662, 0.055], ["Si", 0.3326, 0.9993, 0.0551], ["Si", 0.1659, 0.1675, 0.055], ["Si", 0.3336, 0.5003, 0.0554], ["Si", 0.5003, 0.8344, 0.0551], ["Si", 0.5007, 0.3341, 0.0551], ["Si", 0.666, 0.6676, 0.0545], ["Si", 0.8344, 0.0012, 0.0543], ["Si", 0.6663, 0.1666, 0.0551], ["Si", 0.8332, 0.4995, 0.0543], ["Si", 0.9993, 0.8335, 0.0554], ["Si", 0.0004, 0.3349, 0.0548], ["C", 0.1667, 0.5, 0.0688], ["C", 0.3333, 0.8333, 0.0688], ["C", 0.1667, 1.0, 0.0688], ["C", 0.3333, 0.3333, 0.0688], ["C", 0.5, 0.6667, 0.0688], ["C", 0.5, 0.1667, 0.0688], ["C", 0.6667, 0.5, 0.0688], ["C", 0.8333, 0.8333, 0.0688], ["C", 0.6667, 1.0, 0.0688], ["C", 0.8333, 0.3333, 0.0688], ["C", 0.0, 0.6667, 0.0688], ["C", 0.0, 0.1667, 0.0688], ["Si", 0.1667, 0.5, 0.1102], ["Si", 0.3333, 0.8333, 0.1102], ["Si", 0.1667, 1.0, 0.1102], ["Si", 0.3333, 0.3333, 0.1102], ["Si", 0.5, 0.6667, 0.1102], ["Si", 0.5, 0.1667, 0.1102], ["Si", 0.6667, 0.5, 0.1102], ["Si", 0.8333, 0.8333, 0.1102], ["Si", 0.6667, 1.0, 0.1102], ["Si", 0.8333, 0.3333, 0.1102], ["Si", 0.0, 0.6667, 0.1102], ["Si", 0.0, 0.1667, 0.1102], ["C", 0.1667, 0.6667, 0.124], ["C", 0.3333, 0.0, 0.124], ["C", 0.1667, 0.1667, 0.124], ["C", 0.3333, 0.5, 0.124], ["C", 0.5, 0.8333, 0.124], ["C", 0.5, 0.3333, 0.124], ["C", 0.6667, 0.6667, 0.124], ["C", 0.8333, 0.0, 0.124], ["C", 0.6667, 0.1667, 0.124], ["C", 0.8333, 0.5, 0.124], ["C", 0.0, 0.8333, 0.124], ["C", 0.0, 0.3333, 0.124], ["Si", 0.1667, 0.6667, 0.1654], ["Si", 0.3333, 0.0, 0.1654], ["Si", 0.1667, 0.1667, 0.1654], ["Si", 0.3333, 0.5, 0.1654], ["Si", 0.5, 0.8333, 0.1654], ["Si", 0.5, 0.3333, 0.1654], ["Si", 0.6667, 0.6667, 0.1654], ["Si", 0.8333, 0.0, 0.1654], ["Si", 0.6667, 0.1667, 0.1654], ["Si", 0.8333, 0.5, 0.1654], ["Si", 0.0, 0.8333, 0.1654], ["Si", 0.0, 0.3333, 0.1654], ["C", 1.0, 0.5, 0.179], ["C", 0.1667, 0.8333, 0.179], ["C", 0.0, 0.0, 0.179], ["C", 0.1667, 0.3333, 0.179], ["C", 0.3333, 0.6667, 0.179], ["C", 0.3333, 0.1667, 0.179], ["C", 0.5, 0.5, 0.179], ["C", 0.6667, 0.8333, 0.179], ["C", 0.5, 1.0, 0.179], ["C", 0.6667, 0.3333, 0.179], ["C", 0.8333, 0.6667, 0.179], ["C", 0.8333, 0.1667, 0.179], ["Si", 1.0, 0.5, 0.2205], ["Si", 0.1667, 0.8333, 0.2205], ["Si", 0.0, 0.0, 0.2205], ["Si", 0.1667, 0.3333, 0.2205], ["Si", 0.3333, 0.6667, 0.2205], ["Si", 0.3333, 0.1667, 0.2205], ["Si", 0.5, 0.5, 0.2205], ["Si", 0.6667, 0.8333, 0.2205], ["Si", 0.5, 1.0, 0.2205], ["Si", 0.6667, 0.3333, 0.2205], ["Si", 0.8333, 0.6667, 0.2205], ["Si", 0.8333, 0.1667, 0.2205], ["C", 0.1667, 0.6667, 0.2343], ["C", 0.3333, 0.0, 0.2343], ["C", 0.1667, 0.1667, 0.2343], ["C", 0.3333, 0.5, 0.2343], ["C", 0.5, 0.8333, 0.2343], ["C", 0.5, 0.3333, 0.2343], ["C", 0.6667, 0.6667, 0.2343], ["C", 0.8333, 0.0, 0.2343], ["C", 0.6667, 0.1667, 0.2343], ["C", 0.8333, 0.5, 0.2343], ["C", 0.0, 0.8333, 0.2343], ["C", 0.0, 0.3333, 0.2343], ["H", 0.1667, 0.6667, 0.2577], ["H", 0.3333, 0.0, 0.2577], ["H", 0.1667, 0.1667, 0.2577], ["H", 0.3333, 0.5, 0.2577], ["H", 0.5, 0.8333, 0.2577], ["H", 0.5, 0.3333, 0.2577], ["H", 0.6667, 0.6667, 0.2577], ["H", 0.8333, 0.0, 0.2577], ["H", 0.6667, 0.1667, 0.2577], ["H", 0.8333, 0.5, 0.2577], ["H", 0.0, 0.8333, 0.2577], ["H", 0.0, 0.3333, 0.2577], ["O", 0.1748, 0.6322, 0.6897], ["O", 0.0329, 0.9457, 0.8647], ["O", 0.3333, 0.1694, 0.966], ["O", 0.7456, 0.5677, 0.8021], ["O", 0.5637, 0.978, 0.9074], ["O", 0.9919, 0.1772, 0.8771], ["Al", 0.1917, 0.5431, 0.9424], ["In", 0.2613, 0.4066, 0.8216], ["O", 0.3956, 0.8532, 0.7332], ["Al", 0.0343, 0.7129, 0.8792], ["Al", 0.6569, 0.1263, 0.8825], ["O", 0.7733, 0.0266, 0.6893], ["Al", 0.1292, 0.0694, 0.8363], ["O", 0.5552, 0.2637, 0.8051], ["O", 0.8465, 0.925, 0.9079], ["O", 0.0096, 0.5124, 0.638], ["Al", 0.1137, 0.5628, 0.8454], ["O", 0.3002, 0.7099, 0.9157], ["O", 0.475, 0.7986, 0.6865], ["O", 0.0288, 0.9926, 0.9639], ["Al", 0.9173, 0.1801, 0.84], ["O", 0.8721, 0.6593, 0.8571], ["O", 0.3052, 0.6052, 0.8449], ["Al", 0.2367, 0.8754, 0.8176], ["O", 0.2678, 0.9556, 0.6904], ["O", 0.8455, 0.6946, 0.742], ["N", 0.8175, 0.2484, 0.9068], ["O", 0.3613, 0.5834, 0.7408], ["O", 0.8133, 0.506, 0.9204], ["Al", 0.3365, 0.6839, 0.7124], ["O", 0.1371, 0.8163, 0.9645], ["In", 0.6373, 0.4527, 0.892], ["O", 0.8369, 0.2027, 0.9645], ["O", 0.321, 0.1577, 0.6366], ["O", 0.1171, 0.3661, 0.7883], ["Al", 0.8157, 0.712, 0.7034], ["In", 0.7774, 0.7938, 0.8711], ["In", 0.5244, 0.655, 0.6657], ["O", 0.1928, 0.4319, 0.9101], ["O", 0.8442, 0.668, 0.6352], ["O", 0.679, 0.8301, 0.6372], ["Al", 0.6026, 0.5667, 0.8227], ["O", 0.4154, 0.8974, 0.8101], ["Al", 0.4963, 0.2527, 0.725], ["Al", 0.8363, 0.9847, 0.656], ["O", 0.272, 0.2498, 0.8454], ["O", 0.9129, 0.8825, 0.6868], ["O", 0.0483, 0.8102, 0.7993], ["Al", 0.2907, 0.9385, 0.7285], ["O", 0.3748, 0.1044, 0.7452], ["In", 0.4853, 0.7465, 0.8052], ["N", 0.8393, 0.1423, 0.6369], ["Al", 0.86, 0.5323, 0.6526], ["O", 0.5443, 0.1721, 0.8606], ["Al", 0.0193, 0.0489, 0.8936], ["Al", 0.0005, 0.8339, 0.7614], ["O", 0.551, 0.4289, 0.8494], ["Al", 0.196, 0.4367, 0.7535], ["In", 0.5693, 0.609, 0.7506], ["Al", 0.9614, 0.6544, 0.9424], ["O", 0.1209, 0.8043, 0.7413], ["O", 0.9914, 0.9898, 0.7566], ["Al", 0.1805, 0.5167, 0.6581], ["O", 0.0401, 0.5439, 0.8819], ["Al", 0.4065, 0.8866, 0.9306], ["N", 0.698, 0.3574, 0.6394], ["In", 0.7087, 0.1783, 0.6635], ["O", 0.4948, 0.0102, 0.9635], ["Al", 0.8231, 0.3544, 0.9401], ["In", 0.9613, 0.0862, 0.7174], ["In", 0.3895, 0.6207, 0.8877], ["In", 0.3002, 0.3158, 0.9348], ["Al", 0.4694, 0.1636, 0.9436], ["O", 0.8317, 0.6746, 0.9644], ["N", 0.5897, 0.6291, 0.8978], ["O", 0.9811, 0.987, 0.6338], ["N", 0.6642, 0.8586, 0.9618], ["In", 0.9687, 0.5759, 0.7286], ["O", 0.504, 0.4928, 0.637], ["O", 0.306, 0.4971, 0.6832], ["O", 0.1569, 0.2954, 0.7304], ["O", 0.5041, 0.0111, 0.6367], ["In", 0.61, 0.1107, 0.8183], ["O", 0.996, 0.5339, 0.814], ["Al", 0.4409, 0.2361, 0.8386], ["O", 0.114, 0.1602, 0.6829], ["O", 0.1636, 0.3703, 0.636], ["In", 0.1283, 0.9884, 0.6645], ["O", 0.3296, 0.9982, 0.9256], ["O", 0.8364, 0.2116, 0.8044], ["O", 0.2804, 0.0508, 0.8251], ["O", 0.5723, 0.4082, 0.7494], ["O", 0.1564, 0.7564, 0.8477], ["O", 0.6501, 0.7435, 0.8351], ["O", 0.6304, 0.6499, 0.7042], ["O", 0.8203, 0.4082, 0.7654], ["In", 0.5028, 0.3018, 0.6606], ["In", 0.7616, 0.0359, 0.9326], ["Al", 0.9203, 0.6477, 0.819], ["O", 0.9833, 0.08, 0.8196], ["Al", 0.1513, 0.9621, 0.9388], ["N", 0.4552, 0.5352, 0.797], ["O", 0.1652, 0.8404, 0.6356], ["O", 0.3275, 0.6697, 0.9663], ["O", 0.0499, 0.3705, 0.8467], ["O", 0.6517, 0.3037, 0.9623], ["Al", 0.9588, 0.3969, 0.785], ["Al", 0.6684, 0.4024, 0.7798], ["Al", 0.0117, 0.3527, 0.8884], ["O", 0.6492, 0.8265, 0.7728], ["O", 0.0391, 0.7897, 0.9141], ["O", 0.162, 0.1117, 0.9171], ["O", 0.4138, 0.3165, 0.6989], ["O", 0.8638, 0.5798, 0.6901], ["N", 0.5985, 0.192, 0.7002], ["N", 0.0046, 0.5109, 0.9578], ["Al", 0.2523, 0.3225, 0.6975], ["O", 0.8102, 0.1118, 0.7445], ["O", 0.3249, 0.6661, 0.6359], ["In", 0.6136, 0.0132, 0.7206], ["O", 0.1779, 0.3685, 0.9641], ["In", 0.3349, 0.8493, 0.662], ["In", 0.6543, 0.6849, 0.9415], ["In", 0.8463, 0.0233, 0.7815], ["O", 0.7287, 0.0745, 0.8522], ["O", 0.488, 0.4947, 0.9633], ["O", 0.476, 0.2937, 0.9174], ["O", 0.0771, 0.5046, 0.7524]]}, "structure_after_r2scan": {"lattice_angstrom": [[9.228, 5.328, 0.0], [-9.228, 5.328, 0.0], [0.0, 0.0, 45.683]], "sites_fractional": [["Si", 0.0037, 0.5006, 0.6001], ["Si", 0.1672, 0.8345, 0.5996], ["Si", 0.9976, 0.999, 0.5991], ["Si", 0.1649, 0.3376, 0.6011], ["Si", 0.3333, 0.6667, 0.5991], ["Si", 0.3295, 0.1634, 0.5999], ["Si", 0.5015, 0.501, 0.5997], ["Si", 0.6685, 0.833, 0.5998], ["Si", 0.5031, 0.0047, 0.5998], ["Si", 0.6729, 0.3375, 0.6002], ["Si", 0.8361, 0.6696, 0.5996], ["Si", 0.8349, 0.1665, 0.6001], ["C", 0.1677, 0.6676, 0.5862], ["C", 0.334, 0.0002, 0.5859], ["C", 0.1653, 0.1687, 0.5872], ["C", 0.3352, 0.5011, 0.5863], ["C", 0.5012, 0.8347, 0.5871], ["C", 0.5005, 0.3326, 0.5873], ["C", 0.6675, 0.6668, 0.5862], ["C", 0.8327, 0.9989, 0.5854], ["C", 0.6687, 0.1697, 0.5862], ["C", 0.8376, 0.5029, 0.5861], ["C", 0.0018, 0.835, 0.5858], ["C", 1.0, 0.3347, 0.5859], ["Si", 0.1665, 0.6665, 0.5447], ["Si", 0.3334, 1.0, 0.5447], ["Si", 0.1661, 0.1672, 0.5452], ["Si", 0.3335, 0.5, 0.5449], ["Si", 0.5003, 0.8335, 0.545], ["Si", 0.5, 0.3328, 0.5452], ["Si", 0.6668, 0.6668, 0.5448], ["Si", 0.8331, 0.9997, 0.5446], ["Si", 0.6671, 0.1675, 0.545], ["Si", 0.8344, 0.5001, 0.5448], ["Si", 0.0003, 0.8336, 0.5447], ["Si", 0.9998, 0.3336, 0.5449], ["C", 0.1667, 0.5, 0.5311], ["C", 0.3333, 0.8333, 0.5311], ["C", 0.1667, 1.0, 0.5311], ["C", 0.3333, 0.3333, 0.5311], ["C", 0.5, 0.6667, 0.5311], ["C", 0.5, 0.1667, 0.5311], ["C", 0.6667, 0.5, 0.5311], ["C", 0.8333, 0.8333, 0.5311], ["C", 0.6667, 1.0, 0.5311], ["C", 0.8333, 0.3333, 0.5311], ["C", 0.0, 0.6667, 0.5311], ["C", 0.0, 0.1667, 0.5311], ["Si", 0.1667, 0.5, 0.4896], ["Si", 0.3333, 0.8333, 0.4896], ["Si", 0.1667, 1.0, 0.4896], ["Si", 0.3333, 0.3333, 0.4896], ["Si", 0.5, 0.6667, 0.4896], ["Si", 0.5, 0.1667, 0.4896], ["Si", 0.6667, 0.5, 0.4896], ["Si", 0.8333, 0.8333, 0.4896], ["Si", 0.6667, 1.0, 0.4896], ["Si", 0.8333, 0.3333, 0.4896], ["Si", 0.0, 0.6667, 0.4896], ["Si", 0.0, 0.1667, 0.4896], ["C", 0.1667, 0.6667, 0.4758], ["C", 0.3333, 0.0, 0.4758], ["C", 0.1667, 0.1667, 0.4758], ["C", 0.3333, 0.5, 0.4758], ["C", 0.5, 0.8333, 0.4758], ["C", 0.5, 0.3333, 0.4758], ["C", 0.6667, 0.6667, 0.4758], ["C", 0.8333, 0.0, 0.4758], ["C", 0.6667, 0.1667, 0.4758], ["C", 0.8333, 0.5, 0.4758], ["C", 0.0, 0.8333, 0.4758], ["C", 0.0, 0.3333, 0.4758], ["Si", 0.1667, 0.6667, 0.4345], ["Si", 0.3333, 0.0, 0.4345], ["Si", 0.1667, 0.1667, 0.4345], ["Si", 0.3333, 0.5, 0.4345], ["Si", 0.5, 0.8333, 0.4345], ["Si", 0.5, 0.3333, 0.4345], ["Si", 0.6667, 0.6667, 0.4345], ["Si", 0.8333, 0.0, 0.4345], ["Si", 0.6667, 0.1667, 0.4345], ["Si", 0.8333, 0.5, 0.4345], ["Si", 0.0, 0.8333, 0.4345], ["Si", 0.0, 0.3333, 0.4345], ["C", 1.0, 0.5, 0.4209], ["C", 0.1667, 0.8333, 0.4209], ["C", 0.0, 0.0, 0.4209], ["C", 0.1667, 0.3333, 0.4209], ["C", 0.3333, 0.6667, 0.4209], ["C", 0.3333, 0.1667, 0.4209], ["C", 0.5, 0.5, 0.4209], ["C", 0.6667, 0.8333, 0.4209], ["C", 0.5, 1.0, 0.4209], ["C", 0.6667, 0.3333, 0.4209], ["C", 0.8333, 0.6667, 0.4209], ["C", 0.8333, 0.1667, 0.4209], ["Si", 1.0, 0.5, 0.3794], ["Si", 0.1667, 0.8333, 0.3794], ["Si", 0.0, 0.0, 0.3794], ["Si", 0.1667, 0.3333, 0.3794], ["Si", 0.3333, 0.6667, 0.3794], ["Si", 0.3333, 0.1667, 0.3794], ["Si", 0.5, 0.5, 0.3794], ["Si", 0.6667, 0.8333, 0.3794], ["Si", 0.5, 1.0, 0.3794], ["Si", 0.6667, 0.3333, 0.3794], ["Si", 0.8333, 0.6667, 0.3794], ["Si", 0.8333, 0.1667, 0.3794], ["C", 0.1667, 0.6667, 0.3656], ["C", 0.3333, 0.0, 0.3656], ["C", 0.1667, 0.1667, 0.3656], ["C", 0.3333, 0.5, 0.3656], ["C", 0.5, 0.8333, 0.3656], ["C", 0.5, 0.3333, 0.3656], ["C", 0.6667, 0.6667, 0.3656], ["C", 0.8333, 0.0, 0.3656], ["C", 0.6667, 0.1667, 0.3656], ["C", 0.8333, 0.5, 0.3656], ["C", 0.0, 0.8333, 0.3656], ["C", 0.0, 0.3333, 0.3656], ["H", 0.1667, 0.6667, 0.3422], ["H", 0.3333, 0.0, 0.3422], ["H", 0.1667, 0.1667, 0.3422], ["H", 0.3333, 0.5, 0.3422], ["H", 0.5, 0.8333, 0.3422], ["H", 0.5, 0.3333, 0.3422], ["H", 0.6667, 0.6667, 0.3422], ["H", 0.8333, 0.0, 0.3422], ["H", 0.6667, 0.1667, 0.3422], ["H", 0.8333, 0.5, 0.3422], ["H", 0.0, 0.8333, 0.3422], ["H", 0.0, 0.3333, 0.3422], ["Si", 0.0015, 0.4982, 0.9979], ["Si", 0.1581, 0.8251, 0.001], ["Si", 0.0032, 0.9955, 0.9983], ["Si", 0.1681, 0.3374, 0.0002], ["Si", 0.334, 0.6692, 0.0012], ["Si", 0.3304, 0.1634, 0.002], ["Si", 0.4954, 0.4961, 0.9993], ["Si", 0.6659, 0.837, 0.9987], ["Si", 0.499, 0.9974, 0.0008], ["Si", 0.6622, 0.3249, 0.9992], ["Si", 0.8303, 0.6654, 0.0007], ["Si", 0.8345, 0.1691, 0.0003], ["C", 0.164, 0.663, 0.0141], ["C", 0.3291, 0.9949, 0.0137], ["C", 0.1655, 0.1677, 0.0132], ["C", 0.334, 0.5013, 0.0141], ["C", 0.4998, 0.8338, 0.0144], ["C", 0.4995, 0.3313, 0.0134], ["C", 0.6632, 0.6654, 0.0127], ["C", 0.8366, 0.0014, 0.0123], ["C", 0.6653, 0.1638, 0.0144], ["C", 0.8313, 0.4957, 0.0119], ["C", 0.996, 0.8295, 0.0149], ["C", 0.0009, 0.3346, 0.0136], ["Si", 0.1655, 0.6654, 0.0552], ["Si", 0.3323, 0.9985, 0.0552], ["Si", 0.1658, 0.1669, 0.0549], ["Si", 0.3337, 0.5003, 0.0552], ["Si", 0.5001, 0.8336, 0.0553], ["Si", 0.5005, 0.3334, 0.055], ["Si", 0.6657, 0.6666, 0.0546], ["Si", 0.8343, 0.0002, 0.0543], ["Si", 0.6663, 0.166, 0.0553], ["Si", 0.8332, 0.4988, 0.0544], ["Si", 0.999, 0.8328, 0.0554], ["Si", 0.0004, 0.334, 0.0549], ["C", 0.1667, 0.5, 0.0688], ["C", 0.3333, 0.8333, 0.0688], ["C", 0.1667, 1.0, 0.0688], ["C", 0.3333, 0.3333, 0.0688], ["C", 0.5, 0.6667, 0.0688], ["C", 0.5, 0.1667, 0.0688], ["C", 0.6667, 0.5, 0.0688], ["C", 0.8333, 0.8333, 0.0688], ["C", 0.6667, 1.0, 0.0688], ["C", 0.8333, 0.3333, 0.0688], ["C", 0.0, 0.6667, 0.0688], ["C", 0.0, 0.1667, 0.0688], ["Si", 0.1667, 0.5, 0.1102], ["Si", 0.3333, 0.8333, 0.1102], ["Si", 0.1667, 1.0, 0.1102], ["Si", 0.3333, 0.3333, 0.1102], ["Si", 0.5, 0.6667, 0.1102], ["Si", 0.5, 0.1667, 0.1102], ["Si", 0.6667, 0.5, 0.1102], ["Si", 0.8333, 0.8333, 0.1102], ["Si", 0.6667, 1.0, 0.1102], ["Si", 0.8333, 0.3333, 0.1102], ["Si", 0.0, 0.6667, 0.1102], ["Si", 0.0, 0.1667, 0.1102], ["C", 0.1667, 0.6667, 0.124], ["C", 0.3333, 0.0, 0.124], ["C", 0.1667, 0.1667, 0.124], ["C", 0.3333, 0.5, 0.124], ["C", 0.5, 0.8333, 0.124], ["C", 0.5, 0.3333, 0.124], ["C", 0.6667, 0.6667, 0.124], ["C", 0.8333, 0.0, 0.124], ["C", 0.6667, 0.1667, 0.124], ["C", 0.8333, 0.5, 0.124], ["C", 0.0, 0.8333, 0.124], ["C", 0.0, 0.3333, 0.124], ["Si", 0.1667, 0.6667, 0.1654], ["Si", 0.3333, 0.0, 0.1654], ["Si", 0.1667, 0.1667, 0.1654], ["Si", 0.3333, 0.5, 0.1654], ["Si", 0.5, 0.8333, 0.1654], ["Si", 0.5, 0.3333, 0.1654], ["Si", 0.6667, 0.6667, 0.1654], ["Si", 0.8333, 0.0, 0.1654], ["Si", 0.6667, 0.1667, 0.1654], ["Si", 0.8333, 0.5, 0.1654], ["Si", 0.0, 0.8333, 0.1654], ["Si", 0.0, 0.3333, 0.1654], ["C", 1.0, 0.5, 0.179], ["C", 0.1667, 0.8333, 0.179], ["C", 0.0, 0.0, 0.179], ["C", 0.1667, 0.3333, 0.179], ["C", 0.3333, 0.6667, 0.179], ["C", 0.3333, 0.1667, 0.179], ["C", 0.5, 0.5, 0.179], ["C", 0.6667, 0.8333, 0.179], ["C", 0.5, 1.0, 0.179], ["C", 0.6667, 0.3333, 0.179], ["C", 0.8333, 0.6667, 0.179], ["C", 0.8333, 0.1667, 0.179], ["Si", 1.0, 0.5, 0.2205], ["Si", 0.1667, 0.8333, 0.2205], ["Si", 0.0, 0.0, 0.2205], ["Si", 0.1667, 0.3333, 0.2205], ["Si", 0.3333, 0.6667, 0.2205], ["Si", 0.3333, 0.1667, 0.2205], ["Si", 0.5, 0.5, 0.2205], ["Si", 0.6667, 0.8333, 0.2205], ["Si", 0.5, 1.0, 0.2205], ["Si", 0.6667, 0.3333, 0.2205], ["Si", 0.8333, 0.6667, 0.2205], ["Si", 0.8333, 0.1667, 0.2205], ["C", 0.1667, 0.6667, 0.2343], ["C", 0.3333, 0.0, 0.2343], ["C", 0.1667, 0.1667, 0.2343], ["C", 0.3333, 0.5, 0.2343], ["C", 0.5, 0.8333, 0.2343], ["C", 0.5, 0.3333, 0.2343], ["C", 0.6667, 0.6667, 0.2343], ["C", 0.8333, 0.0, 0.2343], ["C", 0.6667, 0.1667, 0.2343], ["C", 0.8333, 0.5, 0.2343], ["C", 0.0, 0.8333, 0.2343], ["C", 0.0, 0.3333, 0.2343], ["H", 0.1667, 0.6667, 0.2577], ["H", 0.3333, 0.0, 0.2577], ["H", 0.1667, 0.1667, 0.2577], ["H", 0.3333, 0.5, 0.2577], ["H", 0.5, 0.8333, 0.2577], ["H", 0.5, 0.3333, 0.2577], ["H", 0.6667, 0.6667, 0.2577], ["H", 0.8333, 0.0, 0.2577], ["H", 0.6667, 0.1667, 0.2577], ["H", 0.8333, 0.5, 0.2577], ["H", 0.0, 0.8333, 0.2577], ["H", 0.0, 0.3333, 0.2577], ["O", 0.1857, 0.6222, 0.6914], ["O", 0.02, 0.9167, 0.8663], ["O", 0.3332, 0.1575, 0.9659], ["O", 0.7395, 0.5359, 0.8034], ["O", 0.5573, 0.95, 0.9089], ["O", 0.9816, 0.1458, 0.8791], ["Al", 0.1912, 0.5282, 0.9427], ["In", 0.2538, 0.3758, 0.8206], ["O", 0.4255, 0.8586, 0.7329], ["Al", 0.0251, 0.6745, 0.8807], ["Al", 0.6495, 0.0967, 0.8838], ["O", 0.7929, 0.0037, 0.6893], ["Al", 0.1247, 0.0397, 0.8387], ["O", 0.53, 0.2317, 0.8069], ["O", 0.8392, 0.8956, 0.9101], ["O", 0.0092, 0.5097, 0.6375], ["Al", 0.1041, 0.5264, 0.8456], ["O", 0.2958, 0.6848, 0.9147], ["O", 0.4823, 0.7905, 0.6854], ["O", 0.028, 0.9846, 0.9637], ["Al", 0.9094, 0.1439, 0.8416], ["O", 0.8662, 0.6278, 0.8579], ["O", 0.2979, 0.574, 0.8449], ["Al", 0.2349, 0.8445, 0.8204], ["O", 0.28, 0.9457, 0.6908], ["O", 0.8736, 0.664, 0.7435], ["N", 0.8114, 0.2256, 0.9077], ["O", 0.3489, 0.5719, 0.742], ["O", 0.8146, 0.4899, 0.9202], ["Al", 0.3557, 0.6879, 0.7135], ["O", 0.1301, 0.8024, 0.9653], ["In", 0.6347, 0.4304, 0.893], ["O", 0.8371, 0.1929, 0.9647], ["O", 0.3206, 0.1536, 0.636], ["O", 0.1116, 0.3488, 0.7878], ["Al", 0.8261, 0.6914, 0.7075], ["In", 0.7757, 0.7688, 0.8721], ["In", 0.5468, 0.6571, 0.6673], ["O", 0.1899, 0.4073, 0.9102], ["O", 0.842, 0.6654, 0.6352], ["O", 0.6798, 0.832, 0.6364], ["Al", 0.5987, 0.5382, 0.8241], ["O", 0.4147, 0.8732, 0.812], ["Al", 0.5136, 0.2496, 0.7245], ["Al", 0.8332, 0.9954, 0.6527], ["O", 0.2655, 0.223, 0.8456], ["O", 0.9537, 0.8627, 0.6953], ["O", 0.052, 0.7772, 0.8007], ["Al", 0.3156, 0.9396, 0.7288], ["O", 0.3881, 0.1052, 0.7447], ["In", 0.4851, 0.7235, 0.8082], ["N", 0.8364, 0.1507, 0.6365], ["Al", 0.86, 0.5285, 0.6516], ["O", 0.5444, 0.1503, 0.8618], ["Al", 0.0116, 0.0195, 0.8958], ["Al", 0.0191, 0.8096, 0.7629], ["O", 0.5432, 0.4022, 0.8511], ["Al", 0.1796, 0.4183, 0.7526], ["In", 0.5546, 0.5851, 0.7533], ["Al", 0.959, 0.6388, 0.9432], ["O", 0.1542, 0.7979, 0.7434], ["O", 0.0006, 0.9608, 0.759], ["Al", 0.1944, 0.5107, 0.6583], ["O", 0.0311, 0.5075, 0.8822], ["Al", 0.4026, 0.8571, 0.9336], ["N", 0.6935, 0.3569, 0.6387], ["In", 0.7025, 0.1825, 0.6625], ["O", 0.4986, 0.0022, 0.9644], ["Al", 0.8219, 0.3379, 0.9409], ["In", 0.9796, 0.0578, 0.7182], ["In", 0.3849, 0.5943, 0.8877], ["In", 0.2985, 0.2979, 0.9352], ["Al", 0.467, 0.1426, 0.9441], ["O", 0.8296, 0.6625, 0.9642], ["N", 0.5865, 0.6068, 0.8981], ["O", 0.9794, 0.9846, 0.6351], ["N", 0.6573, 0.8437, 0.9619], ["In", 0.0168, 0.5912, 0.7225], ["O", 0.5063, 0.4984, 0.6362], ["O", 0.319, 0.4878, 0.6827], ["O", 0.1675, 0.2822, 0.7308], ["O", 0.5067, 0.0134, 0.6358], ["In", 0.6114, 0.0954, 0.8186], ["O", 0.9845, 0.4965, 0.8143], ["Al", 0.4323, 0.207, 0.8411], ["O", 0.1308, 0.1516, 0.6831], ["O", 0.1634, 0.3639, 0.6358], ["In", 0.1302, 0.9736, 0.6653], ["O", 0.3273, 0.9727, 0.9272], ["O", 0.8322, 0.1672, 0.8061], ["O", 0.2736, 0.0157, 0.8299], ["O", 0.5781, 0.4, 0.75], ["O", 0.1468, 0.7189, 0.849], ["O", 0.6494, 0.717, 0.8358], ["O", 0.6433, 0.6461, 0.7072], ["O", 0.771, 0.3177, 0.7719], ["In", 0.498, 0.3126, 0.6573], ["In", 0.7595, 0.0202, 0.9337], ["Al", 0.9154, 0.6153, 0.8198], ["O", 0.9826, 0.0496, 0.821], ["Al", 0.1519, 0.9446, 0.9394], ["N", 0.453, 0.5116, 0.798], ["O", 0.17, 0.8371, 0.6357], ["O", 0.3269, 0.676, 0.9654], ["O", 0.0438, 0.3356, 0.8473], ["O", 0.6513, 0.2948, 0.9626], ["Al", 0.9374, 0.3535, 0.7854], ["Al", 0.651, 0.3678, 0.7818], ["Al", 0.006, 0.3229, 0.8893], ["O", 0.6464, 0.7997, 0.7744], ["O", 0.0382, 0.7668, 0.914], ["O", 0.1634, 0.0912, 0.9168], ["O", 0.4305, 0.3144, 0.6985], ["O", 0.8666, 0.5635, 0.6892], ["N", 0.6174, 0.1841, 0.7023], ["N", 0.0042, 0.4985, 0.9583], ["Al", 0.2638, 0.3142, 0.6982], ["O", 0.8346, 0.0897, 0.7452], ["O", 0.3238, 0.6627, 0.6358], ["In", 0.6467, 0.0177, 0.721], ["O", 0.1816, 0.3644, 0.9641], ["In", 0.3477, 0.8488, 0.661], ["In", 0.6567, 0.6751, 0.9414], ["In", 0.8494, 0.9899, 0.7826], ["O", 0.7199, 0.0436, 0.8535], ["O", 0.4865, 0.486, 0.963], ["O", 0.472, 0.2705, 0.9174], ["O", 0.0385, 0.4583, 0.7505]]}, "definitions": "The barrier for holes is the channel's valence edge less the insulator's, and that for electrons is the insulator's conduction edge less the channel's. By our own rule, the glass's valence edge passes over one filled level for every 20 anions, which in oxides usually puts it 0.2 to 0.7 eV under the highest, and with nitrogen can put it further. Its conduction edge passes over up to as many empty levels that are spread over fewer than ten atoms.", "run_times": ["r²SCAN and HSE06 on the channel's crystal (8 atoms): 8 s on 16 vCPUs (Intel Xeon).", "melt, quench and vibrations of the glass with PET-MAD, 6 runs (122 atoms): 2,618 to 3,286 s each on 4 vCPUs (AMD EPYC).", "r²SCAN relaxation of the glass in the DFT code, 6 runs (122 atoms): 115 to 211 s each on 16 vCPUs (AMD EPYC, Intel Xeon).", "levels of the glass in the DFT code, once with HSE06 and twice with dielectric-dependent PBE0, 6 runs (122 atoms): 217 to 727 s each on 16 vCPUs (AMD EPYC, Intel Xeon).", "melt and quench of the insulator on the channel with PET-MAD, 10 runs (296 atoms): 1,375 to 2,156 s each on 16 vCPUs (AMD EPYC).", "r²SCAN relaxation of the stack in the DFT code, 10 runs (392 atoms): 170 to 705 s each on 16 vCPUs (AMD EPYC, Intel Xeon)."]}